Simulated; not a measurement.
{"formula": "EuGe", "space_group": "Cmcm", "property": "plasma frequency and Fermi velocity", "method": {"name": "r²SCAN", "program": "The DFT code and BoltzTraP2 26.3.1", "known_error": "In our tests on 28 metals, its plasma frequencies missed the measured ones by 13% in the median and were mostly too high, most of all in the magnets Fe and FeSn, at 1.7 and 2.6 times the measured."}, "notes": ["BoltzTraP2 interpolated the bands from 316 irreducible k-points. The sums over the Fermi surface are at 300 K, without spin–orbit coupling. The plasma frequency is Drude's, unscreened. All electrons are taken to have one mean free path λ, which isn't calculated. Correlations that make electrons heavier are left out.", "These are the figures of the magnetic order that is given, and can change much with that order.", "The remaining notes are on the crystal's structure and ground state.", "r²SCAN puts Eu's filled 4f levels too high, which narrows the gap of a compound of divalent Eu or closes it, and its volume can be 5% too small.", "r²SCAN can choose the wrong magnetic order in a metal."], "structure": {"cell": {"a": 4.619, "b": 11.157, "c": 4.059}, "sites": [["Eu", "4c", 0, 0.1396, 0.25], ["Ge", "4c", 0, 0.4275, 0.25]], "relaxed_in": "r²SCAN", "starting_structure": "a calculated one from the Materials Project"}, "values": {"plasma_frequency_eV": 2.44, "rms_fermi_velocity_1e5_m_per_s": 2.91, "resistivity_times_mean_free_path_1e-16_ohm_m2": 27.4, "lowest_plasma_frequency_eV": 1.8, "highest_plasma_frequency_eV": 2.94, "resistivity_times_mean_free_path_along_best_axis_1e-16_ohm_m2": 18.8, "resistivity_times_mean_free_path_along_worst_axis_1e-16_ohm_m2": 37.2, "spin_polarisation_of_current_percent": 18}, "ground_state": {"method": "r²SCAN", "program": "dft", "energy_above_hull_meV_per_atom": 0, "magnetic_order": "ferromagnetic"}, "notes_on_the_results": {"notes": ["The plasma frequency is 2.94 eV along c, 2.43 along a and 1.80 along b, with a root mean square of 2.44.", "The resistivity times λ is 18.8 × 10⁻¹⁶ Ω m² along c, 33.9 along a and 37.2 along b, with a harmonic mean of 27.4.", "The mean plasma frequency is 1.87 eV for the majority spin and 1.56 eV for the minority spin, which add in squares. In these sums the two spins have 0.63 and 0.07 states per eV and atom, with root-mean-square velocities of 2.35 and 6.06 × 10⁵ m/s. With one relaxation time, the current's spin polarisation is 18%, in favour of the majority spin."]}, "run_times": {"this_property": ["r²SCAN single point with band energies, 3 runs (4 atoms, 2,048 k-points, spin-polarised): from 18 s (bands at 137 k-points) to 24 s (bands at 320 k-points) on 16 vCPUs (AMD EPYC), summing to 66 s.", "BoltzTraP2, band interpolation and Boltzmann transport, 2 runs (4 atoms, 18 bands): 13 s (137 irreducible k-points) and 15 s (316 irreducible k-points) on 4 vCPUs (AMD EPYC).", "Together these used 19 vCPU-minutes."]}}